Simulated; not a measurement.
{"formula": "HfNi5", "space_group": "F-43m", "property": "Bader charges", "method": {"name": "r²SCAN, with Bader's analysis of the density", "program": "our DFT code", "known_error": "In our tests on over 100 crystals, our DFT code's and VASP's mean charges of an element differed by 0.01 e in the median, and by about 0.3 e at most, in perchlorates, where our DFT code's match a calculation with all the electrons."}, "notes": ["Sites are numbered by element in the order of the structure's list, and are given only where an element's atoms differ by 0.05 e or more.", "A Bader charge is not an oxidation state: in a salt it's usually smaller, and in an alloy it also counts how the atoms share the space.", "Our own script averages the atoms' charges, and gives any maximum of the density on a bond between two like atoms of a non-metal or metalloid to those atoms.", "Electrons between the atoms, as in an electride, count as an atom's unless the density has a maximum there.", "The values leave out spin–orbit coupling.", "The remaining notes are on the crystal's structure and ground state.", "r²SCAN can give a metal moments that are too large, or that the real one lacks, and can choose the wrong order."], "caution": "The crystal's structure or ground state is in some doubt; see the notes after the results.", "values": {"mean_charges_e": {"Hf": 1.73, "Ni": -0.35}, "charges_of_unlike_sites_e": {"Ni1": -0.16, "Ni2": -0.39}, "mean_basin_volumes_Å3": {"Hf": 12.4, "Ni": 12.0}}, "structure": {"cell": {"a": 6.618}, "sites": [["Hf", "4a", 0, 0, 0], ["Ni", "4c", 0.25, 0.25, 0.25], ["Ni", "16e", 0.6237, 0.6237, 0.6237]], "relaxed_in": "r²SCAN", "starting_structure": "a calculated one from the Materials Project"}, "ground_state": {"method": "r²SCAN", "program": "our DFT code", "energy_above_hull_meV_per_atom": 19, "magnetic_order": "ferromagnetic"}, "notes_on_the_results": {"notes": ["The remaining notes are on the crystal's structure and ground state.", "Learned potentials relaxed some other structures of this formula and put them higher, and DFT didn't calculate them, so one may still be lower."]}, "run_times": {"this_property": ["Our DFT code, r²SCAN single point with Bader charges (6 atoms, 12×12×12 k-mesh, spin-polarised): 34 s on 4 vCPUs (AMD EPYC)."]}}